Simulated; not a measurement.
{"formula": "KMoO3(IO3)", "space_group": "P2_1/c", "property": "large polarons", "method": {"name": "r²SCAN, by Fröhlich's model and Feynman's solution of it, from the band masses, the Born charges and the vibrations at Γ", "program": "dft", "known_error": "In our tests on six simple semiconductors and halides, the electrons' coupling lay within 20% of the value that follows from measurements in five (listed by Devreese, arXiv:cond-mat/0004497) and was half of it in CuCl (whose measured phonon we took from memory), and holes, edges of d or f bands and compounds of Pb, Bi or Po weren't tested."}, "notes": ["Spin–orbit coupling is left out. Where an edge is made of the levels of I, other than s levels, it can change that carrier's mass severalfold, and the other values change with the mass.", "Masses are in electron masses, at the polar phonons' energy from each band edge, and α is the Fröhlich coupling. The model leaves out short-range forces, which can trap a carrier whatever its α.", "The remaining notes are on the crystal's structure and ground state.", "In a wide-gap oxide of Ti, V, Nb, Ta, Mo or W, the gap in r²SCAN is typically 0 to 15% below the measured edge of absorption, by our tests."], "caution": "Some of these results are doubtful; see the notes after them.", "structure": {"cell": {"a": 7.536, "b": 7.497, "c": 10.77, "beta": 112.26}, "sites": [["K", "4e", 0.0847, 0.2302, 0.4259], ["Mo", "4e", 0.4889, 0.4984, 0.2199], ["I", "4e", 0.3092, 0.6756, 0.4552], ["O", "4e", 0.0651, 0.7145, 0.3519], ["O", "4e", 0.2703, 0.5473, 0.589], ["O", "4e", 0.268, 0.5693, 0.1011], ["O", "4e", 0.3487, 0.0259, 0.8678], ["O", "4e", 0.3555, 0.0505, 0.3566], ["O", "4e", 0.4717, 0.2421, 0.6981]], "relaxed_in": "r²SCAN", "starting_structure": "a calculated one from the Materials Project"}, "values": {"electron_frohlich_coupling": null, "electron_polaron_binding_meV": null, "electron_polaron_mass_m_e": null, "hole_frohlich_coupling": 6.9, "hole_polaron_binding_meV": null, "hole_polaron_mass_m_e": null, "mean_longitudinal_polar_phonon_meV": 48}, "ground_state": {"method": "r²SCAN", "program": "dft", "energy_above_hull_meV_per_atom": 0, "magnetic_order": "none"}, "notes_on_the_results": {"notes": ["ε∞ is 3.61 and ε₀ is 12.1, and 1/ε∞ − 1/ε₀, as a mean over directions, is 0.189. The longitudinal polar modes that screen most lie between 18 and 109 meV. One mean stands for them only roughly.", "Electrons, at Γ: their bands are flat in some direction, so they have no mass, and the model doesn't apply.", "Holes, at Γ: the conductivity mass is 3.7, and α uses ⟨√m⟩² = 4.0. Summed over the polar modes, α is 6.90, and with a mean phonon of 48 meV the length √(ħ/2mω) is 4.4 Å. The polaron is bound by 382 meV, and its mass is 76. The polaron's binding and mass count as no value, since so strongly coupled a carrier may well trap itself and hop, which a large polaron's model doesn't describe."]}, "run_times": {"this_property": ["r²SCAN DFPT Γ-point phonons, permittivity and Born charges with their ground state (36 atoms, 3×3×3 k-mesh, further k-points of its own for the field's response): 2.2 min on 16 vCPUs (AMD EPYC).", "r²SCAN single point with band energies, 4 runs (36 atoms, 3×3×3 k-mesh): from 12 s (bands at 6 k-points) to 77 s (bands at 105 k-points) on 16 vCPUs (Intel Xeon), summing to 2.0 min.", "Together these used 69 vCPU-minutes."]}}